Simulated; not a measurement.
{"formula": "SrSnO3", "space_group": "Cmcm", "property": "point defect", "of": {"defect": "Ni on Sn's site"}, "method": {"name": "HSE06 supercell at one k-point, with the atoms held where r²SCAN left them after a search in PBEsol, and corrected for its size", "program": "VASP 6.6.1, with our DFT code for the band gap and the permittivities, and pydefect 0.10.1 for the correction", "known_error": "Twelve levels of V to Ni in five semiconductors, none an oxide or halide, lay 0.2 eV too near the valence band on average and up to 0.75."}, "notes": ["Charges from +4 to −4 were calculated, in a supercell of 50 atoms whose images lie 9.5 Å apart. There, at one mean-value k-point, away from Γ, VASP relaxed 45 defect structures with PBEsol, and then, with r²SCAN, the best at each charge that the defect held. A relaxation stops, often at its first step in the second functional, once it is predicted to gain under 4 meV more in the first or 8 meV in the second, and that gain is counted. One that runs out of steps may have up to 50 meV left. The size correction (after Kumagai and Oba) uses a static permittivity of 11.0 to 13.3 by axis.", "Only the nearest neighbours are listed, so longer bonds may be left out.", "The remaining notes are on the crystal's structure and ground state.", "The gap in r²SCAN is typically 20 to 30% too narrow, by our tests."], "caution": "Some of these results are doubtful; see the notes after them.", "values": {"host_band_gap_eV": 4.13, "stable_charges": null, "transition_levels": [{"charges": "+3/+2", "above_valence_band_eV": null, "below_conduction_band_eV": null}, {"charges": "+2/0", "above_valence_band_eV": null, "below_conduction_band_eV": null}, {"charges": "0/-1", "above_valence_band_eV": 1.58, "below_conduction_band_eV": 2.54}, {"charges": "-1/-2", "above_valence_band_eV": 2.08, "below_conduction_band_eV": 2.05}]}, "structure": {"cell": {"a": 3.187, "b": 10.78, "c": 7.706}, "sites": [["Sr", "4c", 0, 0.2562, 0.25], ["Sn", "4a", 0, 0, 0], ["O", "4c", 0, 0.9337, 0.25], ["O", "8f", 0, 0.3748, 0.5489]], "relaxed_in": "r²SCAN", "starting_structure": "a calculated one from the Alexandria database"}, "ground_state": {"method": "r²SCAN", "program": "our DFT code", "energy_above_hull_meV_per_atom": 68, "magnetic_order": "none"}, "notes_on_the_results": {"notes": ["VASP then ran HSE06 on eight of the defect's structures and on the perfect cell, with the atoms held. Those are the states that were stable in r²SCAN or might become so, with any other spin that lay lowest in PBEsol but that neither of the two could hold, and the hybrid hasn't tested any other charge. The valence-band top is the perfect cell's highest level, moved by r²SCAN's step from its k-point to the true top, and the gap of 4.1 eV is HSE06's by our DFT code. These values leave out spin–orbit coupling, which hardly changes the ground state's gap.", "The study in r²SCAN has these doubts. At a charge of +2, but for the move of the valence-band top to HSE06's, holes are bound hardly more deeply than in the perfect crystal, if at all, and may lie on the host. So that charge isn't counted. Whether a charge more positive than +1 is stable isn't known, since that turns on an energy that this method can't give. The hybrid ran only on its structures, so a level beside a charge of +2 isn't settled here either.", "As the Fermi level rises through the gap, the defect's charge seems to go from +3 to +2, then 0, then −1, then −2. (+3/+2) isn't settled, and came out 0.23 eV above the valence-band top and 3.89 eV below the conduction-band bottom. (+2/0) isn't settled, and came out 0.60 eV above the valence-band top and 3.53 eV below the conduction-band bottom. It takes more than one electron at once, but there the charge +1 lies 0.01 eV higher, so near that a negative U isn't shown. (0/−1) lies 1.58 eV above the valence-band top and 2.54 eV below the conduction-band bottom. (−1/−2) lies 2.08 eV above the valence-band top and 2.05 eV below the conduction-band bottom.", "Counting from the valence-band top, the study from r²SCAN's energies, in the same gap, has (+3/+2) at 0.16 eV; (+2/+1) at 0.58 eV; (+1/0) at 1.00 eV; (0/−1) at 2.17 eV; (−1/−2) at 2.66 eV. Not all of that study's levels are settled.", "At a charge of −2, with two unpaired electrons and 86% of the atoms' spin on one Ni, it has 6 O at 2.06 to 2.21 Å, where Sn had 6 O at 2.05 to 2.12 Å. At a charge of −1, with one unpaired electron and 77% of the atoms' spin on one Ni, it has 6 O at 1.92 to 2.20 Å, where Sn had 6 O at 2.05 to 2.12 Å. At a charge of 0, it has 6 O at 1.93 to 1.97 Å, where Sn had 6 O at 2.05 to 2.12 Å. At a charge of +2, with two unpaired electrons and 68% of the atoms' spin on two O, it has 6 O at 1.85 to 1.96 Å, where Sn had 6 O at 2.05 to 2.12 Å. At a charge of +3, with one unpaired electron and 62% of the atoms' spin on one O, it has 6 O at 1.79 to 2.03 Å, where Sn had 6 O at 2.05 to 2.12 Å, and lies 0.3 Å off the site, and one O atom has moved 0.9 Å off its site, and two O have formed a bond of 1.47 Å.", "In HSE06 some of the charge is in a band at a charge of +4 and −4, so those are left out.", "At a charge of +1, HSE06 leaves a force of 1.9 eV/Å, net of any in the perfect cell, on an atom of a localised state that misses being stable by 0.01 eV, so that state might gain up to some tenths of an eV by relaxing.", "Where Ni has a partly filled d or f shell, its levels are less sure, since its structures and spins come from semilocal functionals, and a hybrid too can misplace such a shell. That near the valence-band top, and at so high a charge, (+3/+2) may not lie in the gap at all, given the error of the correction for the cell's size.", "In r²SCAN another spin lay about as low at a charge of +2. The hybrid may not have been run with that spin, so such a charge may be more stable than it seems here.", "HSE06 often makes so wide a gap too narrow, by a few tenths of an eV or, in the widest, by over 2 eV, so levels may lie further from one edge or both than is given, and one just inside the true gap may be missed.", "The remaining notes are on the crystal's structure and ground state.", "The crystal lies 68 meV per atom above another structure of this formula, a measured one (COD 9014162) in space group Pnma."]}, "run_times": {"this_property": ["Our DFT code, r²SCAN single point (10 atoms, 80 k-points): 4 s on 4 vCPUs (AMD EPYC).", "Our DFT code, HSE06 single point with band energies (10 atoms, 48 k-points, bands at 1 k-point): 31 s on 16 vCPUs (Intel Xeon).", "Our DFT code, r²SCAN single point with band energies (10 atoms, 144 k-points, bands at 4 k-points): 9 s on 4 vCPUs (Intel Xeon).", "Our DFT code, r²SCAN DFPT Γ-point phonons, permittivity and Born charges with their ground state (10 atoms, 80 k-points, further k-points of its own for the field's response): 31 s on 16 vCPUs (Intel Xeon).", "pydefect, finite-size charge corrections, 64 runs: 1 to 3 s each on 4 vCPUs, summing to 2.0 min.", "Its runs, timed or not, include those on the perfect crystal, and the semilocal search for the defect's structures."]}}